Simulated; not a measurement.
{"material": "amorphous Ge₂₉Se₃₈Te₃₃", "family": "selector and phase-change alloys", "design": {"base": "Ge", "second": "Te", "second_percent": 33, "third": "Se", "third_percent": 38, "fourth": null, "fourth_percent": 0}, "nominal_atomic_percent": {"Ge": 29.0, "Se": 38.0, "Te": 33.0}, "method": "One cell of this glass, which learned potentials quenched from the melt and DFT then relaxed. One cell's values scatter about the glass's. The melts were cooled under a load, which was chosen to bring six trial glasses near their measured densities. So fast a quench leaves more disorder than a real glass has, and the composition may really crystallise or unmix. VASP then calculated the cells in r²SCAN+rVV10 at one k-point, without spin. A cell counts as relaxed if no force is over 0.15 eV/Å. A learned potential proposes how the ions follow a strain or a field, and directions in which it slides are pinned. That can leave one cell's modulus a fifth too high. The moduli are Voigt's averages, an upper bound. Neighbours are counted within 0.4 Å of the sum of their covalent radii but not across four-membered rings, and their means are over the atoms. The mean bond length averages each kind of bond's median. The formation energy is from the elements' crystals and molecules, whose runs had their own cutoff and k-meshes, with no correction. The electrons' responses are plain r²SCAN's. The spectrum is of independent electrons on a finer mesh, with the empty bands raised by HSE06's shift. Tauc's line is fitted where α is 100,000 to 400,000 per cm. The index is at 1550 nm, from that spectrum alone. The index leaves out the defects' absorption, below the Tauc gap or under 0.25 eV in r²SCAN. A nearly gapless cell's index can be a fifth from the others'.", "check_against_measurements": {"summary": "Against measurements on chalcogenide films and glasses, this method's mean error, and its root-mean-square error in a change, were: density 3% low and 4% (32 cases, and 1 with no value); Young's modulus 14% low and 20% (32 cases); index 7% high and 11% (18 cases); dielectric constant κ 4% high and 24% (8 cases, and 2 with no value); Tauc gap 22% low and 29% (27 cases). Over amorphous materials of all sorts, they were 1% high and 2% for 50 bond lengths, and 1% high and 13% for 53 coordination numbers. Between like materials the Tauc gap did no better than predicting no change. There were too few cases to judge dielectric constant κ. No formation energy or thermal conductivity was compared.", "properties": {"density": {"bar": "met", "least_change_taken_as_resolved": "10%"}, "Young's modulus": {"bar": "missed, with an error in a change of 20%, against a bar of 13% and 44% for predicting no change", "least_change_taken_as_resolved": "22%"}, "refractive index": {"bar": "missed, with an error in a change of 11%, against a bar of 3.5% and 22% for predicting no change", "least_change_taken_as_resolved": "13%"}, "mean bond length": {"bar": "missed, with an error in a change of 2.7% among films, against a bar of 2% and 22% for predicting no change", "least_change_taken_as_resolved": "4%"}, "mean coordination number": {"bar": "missed, with an error in a change of 13% (15% among films), against a bar of 10% and 69% for predicting no change", "least_change_taken_as_resolved": "17%"}}, "failed": {"Tauc gap, between like materials": "an error in a change of 29%, against a bar of 9% and 24% for predicting no change"}}, "atoms_in_the_cell": {"Ge": 29, "Se": 38, "Te": 33}, "density_g_per_cm3": 4.867, "youngs_modulus_gpa": 17.48, "mean_coordination": 2.58, "mean_bond_length_angstrom": 2.51, "formation_energy_ev_per_atom": -0.072, "bulk_modulus_gpa": 15.97, "shear_modulus_gpa": 6.633, "failures": [], "structure_from_the_learned_potential": {"cubic_cell_side_angstrom": 14.683, "positions_angstrom": {"Ge": [[4.907, 1.992, 1.452], [2.706, 6.998, 2.705], [2.44, 6.187, 6.394], [7.506, 14.39, 2.474], [14.414, 11.097, 10.736], [2.41, 13.688, 6.388], [6.236, 5.138, 11.705], [2.476, 9.002, 9.196], [10.406, 14.282, 3.905], [10.717, 3.996, 8.941], [0.229, 12.404, 14.38], [0.252, 1.724, 6.992], [9.643, 8.42, 5.846], [3.176, 11.42, 11.962], [13.808, 14.402, 13.05], [2.019, 8.519, 14.402], [13.921, 5.892, 3.622], [2.479, 11.265, 5.991], [5.028, 13.604, 0.291], [12.136, 0.874, 1.009], [6.856, 11.367, 12.133], [8.699, 2.498, 11.105], [10.904, 4.161, 2.412], [12.007, 3.226, 12.839], [0.915, 10.516, 3.334], [7.823, 8.477, 13.07], [10.403, 7.625, 2.348], [9.417, 11.409, 6.565], [3.182, 4.092, 13.573]], "Se": [[0.782, 8.418, 2.104], [12.616, 2.224, 6.946], [7.697, 12.158, 8.041], [6.616, 2.81, 12.219], [3.538, 4.075, 6.359], [3.947, 5.719, 12.034], [0.576, 14.215, 7.798], [10.719, 9.676, 7.585], [8.356, 10.143, 4.827], [3.294, 9.106, 11.484], [12.601, 3.795, 3.991], [2.941, 6.689, 8.719], [11.497, 7.803, 4.46], [9.74, 4.638, 10.991], [7.612, 6.131, 13.396], [10.404, 1.26, 12.213], [11.85, 13.592, 14.422], [5.064, 12.726, 11.367], [6.424, 4.885, 9.31], [0.347, 10.254, 5.65], [10.537, 9.726, 1.251], [13.962, 1.812, 14.518], [10.331, 2.403, 0.863], [12.528, 0.478, 3.309], [6.957, 1.022, 0.528], [1.013, 2.008, 4.758], [0.113, 6.025, 6.057], [5.067, 2.031, 3.829], [5.534, 13.168, 2.729], [3.17, 0.596, 0.709], [11.549, 6.01, 1.041], [3.168, 11.258, 3.661], [0.125, 9.379, 9.091], [4.848, 4.182, 0.595], [9.398, 12.993, 2.162], [8.623, 6.472, 6.709], [1.569, 12.634, 10.736], [13.612, 2.685, 10.94]], "Te": [[1.277, 3.634, 8.487], [0.656, 6.003, 11.473], [4.163, 10.369, 7.746], [5.147, 4.57, 4.33], [13.852, 11.925, 2.065], [12.844, 6.527, 12.466], [6.344, 10.196, 14.415], [4.641, 14.633, 7.38], [8.841, 13.029, 12.152], [11.574, 7.616, 10.259], [1.018, 5.396, 14.36], [11.327, 13.029, 5.967], [8.432, 4.433, 3.32], [3.805, 7.795, 4.911], [6.111, 12.707, 6.007], [6.274, 6.904, 7.813], [8.929, 3.259, 7.196], [11.894, 1.613, 9.434], [13.894, 10.274, 13.135], [4.363, 7.751, 0.915], [8.314, 1.132, 8.864], [2.708, 1.763, 12.405], [2.773, 11.438, 14.597], [8.377, 1.185, 4.418], [7.366, 9.281, 10.623], [1.781, 14.378, 4.0], [12.54, 12.68, 9.757], [1.563, 4.661, 2.626], [10.159, 11.33, 10.317], [7.908, 7.064, 2.549], [12.413, 5.853, 8.325], [10.334, 9.089, 13.501], [3.35, 2.384, 9.79]]}}, "structure_relaxed_by_dft": {"cubic_cell_side_angstrom": 14.704, "positions_angstrom": {"Ge": [[4.932, 1.933, 1.392], [2.708, 6.966, 2.781], [2.486, 6.15, 6.458], [7.52, 14.404, 2.378], [14.463, 11.152, 10.731], [2.417, 13.703, 6.383], [6.231, 5.178, 11.723], [2.514, 9.012, 9.209], [10.365, 14.33, 3.968], [10.67, 3.955, 8.845], [0.34, 12.485, 14.362], [0.226, 1.723, 7.078], [9.58, 8.389, 5.805], [3.21, 11.451, 11.977], [14.129, 0.026, 13.28], [1.955, 8.216, 14.424], [13.958, 5.913, 3.685], [2.441, 11.276, 5.979], [4.984, 13.525, 0.204], [12.396, 0.925, 1.198], [6.89, 11.374, 12.104], [8.613, 2.454, 11.129], [10.995, 4.214, 2.411], [11.598, 3.658, 12.651], [0.942, 10.514, 3.263], [7.871, 8.439, 13.084], [10.469, 7.692, 2.346], [9.304, 11.373, 6.592], [3.184, 4.049, 13.579]], "Se": [[0.756, 8.353, 2.117], [12.592, 2.158, 7.043], [7.568, 12.106, 8.057], [6.513, 2.829, 12.176], [3.617, 4.04, 6.418], [3.93, 5.71, 12.052], [0.674, 14.262, 7.911], [10.57, 9.607, 7.6], [8.302, 10.132, 4.785], [3.347, 9.132, 11.471], [12.607, 3.825, 4.071], [2.97, 6.688, 8.777], [11.502, 7.836, 4.487], [9.71, 4.618, 10.966], [7.6, 6.11, 13.46], [10.295, 1.304, 12.307], [12.066, 13.799, 14.443], [5.096, 12.736, 11.334], [6.504, 4.972, 9.332], [0.327, 10.234, 5.566], [10.462, 9.804, 1.246], [14.481, 1.677, 0.428], [10.57, 2.413, 0.899], [12.542, 0.424, 3.517], [6.996, 1.041, 0.453], [1.138, 2.065, 4.907], [0.159, 6.029, 6.106], [5.036, 1.953, 3.786], [5.587, 13.125, 2.67], [3.185, 0.524, 0.683], [11.678, 6.085, 1.066], [3.174, 11.247, 3.671], [0.19, 9.458, 9.067], [4.812, 4.155, 0.613], [9.473, 13.073, 2.147], [8.423, 6.397, 6.362], [1.582, 12.705, 10.8], [13.41, 3.028, 11.009]], "Te": [[1.213, 3.628, 8.59], [0.614, 6.014, 11.495], [4.151, 10.376, 7.734], [5.2, 4.471, 4.384], [13.938, 11.988, 2.026], [12.8, 6.579, 12.477], [6.396, 10.171, 14.384], [4.683, 14.681, 7.279], [8.805, 13.147, 12.071], [11.589, 7.688, 10.232], [0.99, 5.386, 14.413], [11.211, 13.004, 6.029], [8.479, 4.462, 3.231], [3.809, 7.794, 4.971], [6.122, 12.711, 5.942], [6.303, 6.952, 7.769], [8.82, 3.15, 7.177], [11.834, 1.614, 9.589], [13.896, 10.395, 13.123], [4.334, 7.662, 0.946], [8.39, 1.024, 8.897], [2.719, 1.722, 12.368], [2.869, 11.467, 14.603], [8.298, 1.21, 4.348], [7.451, 9.256, 10.623], [1.605, 14.42, 4.057], [12.569, 12.536, 9.518], [1.554, 4.627, 2.625], [10.219, 11.343, 10.369], [7.982, 7.089, 2.404], [12.358, 5.861, 8.325], [10.367, 9.07, 13.545], [3.379, 2.472, 9.801]]}}, "run_times": ["melt and quench on a learned NEP in LAMMPS, and an anneal on PET-MAD-S 1.6, 6 runs (100 atoms): 903 to 1,177 s each on 4 vCPUs (AMD EPYC).", "r²SCAN+rVV10 relaxation in VASP, 6 runs (100 atoms): 433 to 1,400 s each on 16 vCPUs (AMD EPYC, Intel Xeon).", "r²SCAN response to a field in VASP, 4 runs (100 atoms): 3,098 to 6,825 s each on 16 vCPUs (AMD EPYC, Intel Xeon).", "r²SCAN+rVV10 force constants in VASP, 2 runs (100 atoms): 375 to 808 s each on 16 vCPUs (AMD EPYC).", "r²SCAN+rVV10 elastic constants in VASP, 6 runs (100 atoms): 891 to 2,380 s each on 16 vCPUs (AMD EPYC).", "HSE06 levels in VASP, 4 runs (100 atoms): 205 to 265 s each on 16 vCPUs (AMD EPYC, Intel Xeon).", "r²SCAN optical spectrum in VASP, 4 runs (100 atoms): 709 to 1,191 s each on 16 vCPUs (AMD EPYC)."]}